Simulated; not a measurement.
{"formula": "ScAl2", "space_group": "Fd-3m", "property": "relaxed structure and ground state", "method": {"name": "optB86b-vdW", "program": "VASP 6.6.1", "in_general": "The crystal is relaxed with density functional theory in VASP, a plane-wave PAW code, using optB86b-vdW, a nonlocal van der Waals functional, with spin. DFT starts from a learned potential's guess (PET-MAD or PET-OMat) where that lies near the starting structure, and from the starting structure too where the guess goes far. A few collinear magnetic orders are tried wherever a moment survives, and the relaxation keeps the starting symmetry unless such an order lowers it. All this is at 0 K, for perfectly ordered crystals, without zero-point energy, spin–orbit coupling or a Hubbard U. VASP gives the energies, forces and stresses, and our own optimiser moves the atoms and the cell, with the stress corrected for the finite cutoff."}, "values": {"volume_Å3_per_atom": 17.95, "density_g_per_cm3": 3.05, "formation_energy_eV_per_atom": -0.499, "band_gap_eV": 0.0, "magnetic_order": "none"}, "structure": {"origin_choice": 2, "cell": {"a": 7.553}, "sites": [["Sc", "8a", 0.125, 0.125, 0.125], ["Al", "16d", 0.5, 0.5, 0.5]], "relaxed_in": "optB86b-vdW", "starting_structure": "a calculated one from the Materials Project", "before_relaxation": {"space_group": "Fd-3m", "origin_choice": 2, "cell": {"a": 7.555}, "sites": [["Sc", "8a", 0.125, 0.125, 0.125], ["Al", "16d", 0.5, 0.5, 0.5]]}}, "notes_on_the_results": {"notes": ["Relaxed ScAl₂: space group Fd-3m, 6 atoms in the primitive cell, 17.95 Å³ per atom, 3.05 g/cm³", "Neighbours: Sc has 12 Al at 3.13 Å and 4 Sc at 3.27 Å. Al has 6 Al at 2.67 Å and 6 Sc at 3.13 Å [icosahedron].", "Formation energy: −0.499 eV per atom, from hcp Sc (space group P6_3/mmc) and fcc Al (space group Fm-3m).", "Magnetism: no moments. No lower state came from starting with parallel spins.", "Band gap (optB86b-vdW): none, so it is a metal. The density of states at the Fermi level, averaged over about 0.1 eV, is 0.62 per eV per atom."]}, "run_times": {"this_calculation": ["VASP, optB86b-vdW single point, 4 runs (6 atoms): from 18 s (4×4×4 k-mesh, spin-polarised, light settings) to 30 s (6×6×6 k-mesh, light settings) on 16 vCPUs (AMD EPYC), summing to 1.7 min.", "The learned potential PET-OMat, finite-difference Hessian to precondition DFT's relaxation (6 atoms): 10 s on 4 vCPUs (AMD EPYC).", "VASP, optB86b-vdW relaxation (6 atoms, 6×6×6 k-mesh, 3 steps): 90 s on 16 vCPUs (AMD EPYC).", "VASP, optB86b-vdW single point with band energies (6 atoms, 432 k-points, bands at 45 k-points): 92 s on 16 vCPUs (Intel Xeon).", "Together these used 76 vCPU-minutes."]}}